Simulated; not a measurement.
{"formula": "LaAgZnAs2", "space_group": "P3m1", "property": "orbital make-up of the electronic states", "method": {"name": "r²SCAN, with Löwdin's projections of the states", "program": "our DFT code", "known_error": "In our tests on 61 crystals, our DFT code and VASP agreed within 0.05 eV on a centre and 1 point on a share nine times in ten, but another choice of orbitals often changes a share by 10 to 60% of itself, and typically moves a centre by 0.1 eV, or by 0.3 for an early metal's d and 0.7 for a metal's p."}, "notes": ["Our DFT code projects the states on free atoms' orbitals, made orthogonal by Löwdin's method, and our own script averages over energy, so counts and shares are approximate.", "A shell's centre is the mean energy of the middle 80% of its filled states, over all its element's atoms, and its marks are the means around their 10% and 90% points. Its count includes its share of the bonds, so a formally empty shell has one too.", "In our tests against measurement (in arXiv:1505.05245 and arXiv:2007.11150), r²SCAN put the d states of Zn and Cd 1.6 to 3.2 eV too high.", "Energies are from the valence-band top, and states are counted down to −12 eV, or −17 for La 5d, Zn 3d, As 4s and As 4p. A shell may have gaps between its marks, so its centre is a mean and needn't be a level. Weight in a distant band can pull a mark far out, and the centre too.", "The shares of the highest filled and the lowest empty state are means over any states that are degenerate with them. Those within 0.3 eV can differ, since a flatter band nearby can outweigh that state.", "The rest of the states lies in shells that aren't named, such as most elements' outer s, or in no orbital, as between the atoms. At the lowest empty state it is so large that the named shells are a poor description. Most metals' empty p shells aren't projected on, so their neighbours' counts and shares take in part of that weight.", "The d shell of La is wide enough to take in part of the neighbours' states, so its weight in the filled states can be too high.", "The f shell of La is empty in the free atom, so its count is mixed in from other states, and its weight in the filled states depends much on the projection.", "r²SCAN puts the empty f levels of La too low, so their share of the lowest empty states can be too high."], "structure": {"cell": {"a": 4.334, "c": 7.013}, "sites": [["La", "1a", 0, 0, 0], ["Ag", "1b", "1/3", "2/3", 0.3516], ["Zn", "1c", "2/3", "1/3", 0.6082], ["As", "1b", "1/3", "2/3", 0.7359], ["As", "1c", "2/3", "1/3", 0.2401]], "relaxed_in": "r²SCAN", "starting_structure": "a calculated one from the Materials Project"}, "values": {"filled_shells": {"La 5d": {"electrons_per_atom": 2.0, "centre_eV": null, "lower_mark_eV": null, "upper_mark_eV": -1.1}, "La 4f": {"electrons_per_atom": 0.2, "centre_eV": -1.7, "lower_mark_eV": -5.3, "upper_mark_eV": -0.5}, "Ag 4d": {"electrons_per_atom": 9.8, "centre_eV": -4.81, "lower_mark_eV": -5.5, "upper_mark_eV": -3.1}, "Zn 3d": {"electrons_per_atom": 10.0, "centre_eV": -7.62, "lower_mark_eV": -7.7, "upper_mark_eV": -7.5}, "As 4s": {"electrons_per_atom": 1.6, "centre_eV": -11.09, "lower_mark_eV": -11.6, "upper_mark_eV": -7.5}, "As 4p": {"electrons_per_atom": 4.2, "centre_eV": -2.85, "lower_mark_eV": -5.4, "upper_mark_eV": -1.0}}, "shares_within_0.3_eV_of_the_valence_band_top_percent": {"As 4p": 61, "Ag 4d": 12, "La 4f": 11, "La 5d": 10, "Zn 3d": 1, "As 4s": 1, "the rest": 4}, "shares_within_0.3_eV_of_the_conduction_band_bottom_percent": {"La 5d": 48, "As 4p": 12, "La 4f": 5, "As 4s": 5, "Ag 4d": 3, "the rest": 26}, "shares_of_the_highest_filled_state_percent": {"As 4p": 65, "La 4f": 15, "Ag 4d": 12, "La 5d": 5, "Zn 3d": 1, "the rest": 2}, "shares_of_the_lowest_empty_state_percent": {"As 4s": 22, "As 4p": 12, "La 5d": 11, "La 4f": 2, "Ag 4d": 1, "the rest": 52}}, "ground_state": {"method": "r²SCAN", "program": "our DFT code", "energy_above_hull_meV_per_atom": 23, "magnetic_order": "none"}, "notes_on_the_results": {"notes": ["Part of La 5d lies far down, among the s bands, which pull its lower mark down to −9.5 eV, and can pull its centre too, which comes out at −3.22 eV, so neither is given as a value.", "The remaining notes are on the crystal's structure and ground state.", "At its size, the gap in r²SCAN is typically 20 to 40% too narrow, by our tests, and can be under half the real one."]}, "run_times": {"this_property": ["Our DFT code, r²SCAN single point with density of states (5 atoms, 256 k-points, 1,800-point k-mesh for the density of states): 44 s on 4 vCPUs (AMD EPYC)."]}}